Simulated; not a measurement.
{"formula": "Ca2(O2)Br3", "space_group": "C2/m", "property": "lattice thermal conductivity", "of": {"temperature_K": 600}, "method": {"name": "the phonons' Boltzmann equation with three-phonon, four-phonon and isotope scattering but none by spins, and wave-like tunnelling between branches, on forces from r²SCAN+rVV10", "program": "The DFT code, phono3py 4.13 and FourPhonon 1.3, with our own scripts for the force constants", "known_error": "In our tests near 300 K, some in PBEsol, crystals that were too anharmonic for this method or had imaginary modes came out at 0.3 to 4 times the measured value."}, "notes": ["The crystal is taken as perfectly ordered, and any mixing of its elements on one kind of site, as in a solid solution, would usually lower the conductivity, and greatly if their masses differ widely.", "The forces are those of the antiferromagnetic state that was calculated, at 0 K. Heat that the spins carry is left out, and so is their scattering of phonons. That scattering would lower the lattice's part, above all where the spins are disordered. In our test at 300 K, MnF₂, MnO and MnTe, and NiO and Fe₂O₃ with a U, came out at 0.7 to 1.4 times their measured conductivities, but Cr₂O₃ at 3.4 times.", "An element's sites are numbered in the order in which the structure lists them.", "Wavevectors q are in the reciprocal axes of the conventional cell.", "The remaining notes are on the crystal's structure and ground state.", "Where the moments lie on non-metals, the gap in r²SCAN+rVV10 can be far narrower than a hybrid functional's.", "r²SCAN+rVV10 can choose the wrong magnetic order, or give one to a crystal that really has none."], "caution": "Some of these results are doubtful; see the notes after them.", "values": {"conductivity_W_per_m_K": null}, "structure": {"cell": {"a": 12.901, "b": 4.291, "c": 5.929, "beta": 93.4}, "sites": [["Ca", "4i", 0.3739, 0, 0.7276], ["O", "4g", 0, 0.3437, 0], ["Br", "2c", 0, 0, 0.5], ["Br", "4i", 0.2758, 0, 0.2475]], "relaxed_in": "r²SCAN+rVV10", "starting_structure": "a calculated one from the Alexandria database"}, "ground_state": {"method": "r²SCAN+rVV10", "program": "dft", "energy_above_hull_meV_per_atom": 53, "magnetic_order": "antiferromagnetic"}, "notes_on_the_results": {"notes": ["The conductivity isn't settled, since in displacements as large as thermal motion's at 600 K the cubic forces are 30.9% of the harmonic ones, and we trust force constants of the lattice at rest only up to 30%. The fitted force constants give no imaginary phonon.", "Its phonons' widths are on average 42.0% of their frequencies, counting none as over 100%, where we trust this perturbation theory only up to 8%. Without four-phonon scattering, whose calculated rates are unsure once they are so high, the mean width would be 9.1%. The solution itself came to 0.63 W/(m K), as a mean over directions. That and the figures below may be far off, and count as no values. In our tests, crystals that were too anharmonic mostly came out at 0.4 to 0.9 times their measured conductivities, but CuI at 4 times. The force constants were fitted to the forces in 100 randomly displaced supercells, with Born charges found by perturbation theory with PBEsol, on the crystal as relaxed in that.", "By direction, the solution came to 0.52 W/(m K) along a, 0.93 along b and 0.44 along c, and its principal values are 0.36, 0.62 and 0.93. The lowest lies 35° from c.", "The heat capacity is 1.71 MJ/(m³ K). In displacements as large as classical thermal motion's, the cubic forces are 31% of the harmonic ones. The strongest bonds set that figure, which says little of a loosely held atom. Over all the modes, most of which carry little heat, the phonons' widths are on average 42.0% of their frequencies, and would be 9.1% without four-phonon scattering. Four-phonon collisions make 44% of the scattering of those that carry the heat.", "Half of the heat is carried by phonons below 41 cm⁻¹, and nine tenths below 202, in a spectrum that reaches 1157 and whose widest gap runs from 423 to 1155. Half is carried by free paths of over 1.8 nm, in modes that hold 1.1% of the heat capacity. Half is carried by phonons that are faster than 2.1 km/s, and half by those that live longer than 0.82 ps. These medians follow whichever modes still carry the heat, so more scattering can raise them. Those figures are of the mean over directions. In the worst one, half of the heat is carried by modes that hold 0.79% of the heat capacity, and the carriers' velocities have a median component that way of 1.4 km/s, and their lifetimes a median of 0.80 ps. In the best, those are 0.66%, 1.6 km/s and 0.74 ps.", "By frequency, in steps of 25 cm⁻¹ from zero, the shares of the heat are 32, 27, 11, 7, 4, 2, 2, 4 and 6%, with 4% above 225. By branch, counted from the lowest at each wavevector, the first 6 carry 17, 19, 32, 3, 3 and 2%, and the other 15 together 24%.", "These are the 8 modes with the largest shares of the heat on this mesh of 1,650 wavevectors, each with its number of equivalent wavevectors, its frequency, speed and lifetime, and their joint share: branch 3 at q = (1/5, 0, 0), ×2, 21 cm⁻¹, 4.1 km/s, 12 ps, 5.2%; branch 3 at q = (0, 1/15, 0), ×2, 19 cm⁻¹, 3.6 km/s, 16 ps, 5.1%; branch 3 at q = (0, 0, 1/11), ×2, 20 cm⁻¹, 4.3 km/s, 7.1 ps, 3.3%; branch 1 at q = (1/5, 0, 0), ×2, 10 cm⁻¹, 3.0 km/s, 7.4 ps, 1.7%; branch 2 at q = (0, 0, 1/11), ×2, 11 cm⁻¹, 2.2 km/s, 14 ps, 1.6%; branch 3 at q = (1/5, 0, 1/11), ×2, 33 cm⁻¹, 4.2 km/s, 3.5 ps, 1.3%; branch 3 at q = (1/5, 1/15, 0), ×4, 28 cm⁻¹, 3.8 km/s, 1.9 ps, 1.2%; branch 3 at q = (1/5, 0, −1/11), ×2, 23 cm⁻¹, 3.7 km/s, 3.9 ps, 1.2%. The modes nearest Γ also stand for the longer waves that the mesh misses, so their shares, and those of the lowest frequencies, depend on the mesh. The four-phonon rates are sampled at random, so the lifetime and share of a mode that is scattered mostly that way can be far off.", "It would be the same with one isotope of each element, and the same by relaxation times, which treat every collision as resisting the flow. Tunnelling between modes gives 64% of it, or 0.41 W/(m K), which is left out of the shares of the heat above. Our own correction for the longest sound waves, which phono3py's mesh samples poorly, gives 5% of the conductivity. In grains of 100 nm, whose walls scatter every phonon, it is 0.61 W/(m K), or 97% as much. That includes 0.41 W/(m K) of tunnelling, which was calculated again with the walls' scattering added to the modes' widths. Of the heat in those grains, tunnelling aside, half is carried below 45 cm⁻¹ and nine tenths below 205, and the lowest three branches carry 65%. With tunnelling, the conductivity within such a grain is 0.49 W/(m K) along a, 0.91 along b and 0.43 along c. Tunnelling isn't calculated again for the mean value with one isotope of each element, but is held at 0.41 W/(m K). No value is given without four-phonon scattering, since it came out over three times as high or unphysical, as can happen where a mode has almost no three-phonon decay on the mesh.", "By the fitted force constants, the lowest optical mode at Γ is 71 cm⁻¹, moving the atoms mostly along c, with 94% of its kinetic energy on Br (59% on Br1 and 35% on Br2); and the lowest mode of the waves that double the cell, at q = (0, 0, 1/2), is 33 cm⁻¹, moving the atoms mostly along a, with 78% of its kinetic energy on Br (47% on Br2 and 31% on Br1) and 22% on Ca. Under 40 cm⁻¹ the fit can be off by tens of cm⁻¹, and can hide a weak instability. A mode can be low because its atoms are heavy, so these shares needn't show which atom is held most loosely.", "At 600 K its phonons are strongly damped. Heat then also shifts their frequencies, which is left out, and can change the value by a third or more. The widths and the four-phonon share may be too high, and the conductivity too low, since the crystal has stiff bonds, with phonons up to 1157 cm⁻¹, and where such bonds swing, as in a molecular ion, this method can overstate four-phonon scattering.", "A separate calculation of its harmonic spectrum, by frozen waves, found no imaginary mode at its own wavevectors.", "The remaining notes are on the crystal's structure and ground state.", "The crystal's relaxation began in space group P-1 with 7 atoms in the primitive cell, and ended within 0.03 Å of the higher symmetry of space group C2/m."]}, "run_times": {"this_property": ["Drawing of randomly displaced supercells: 1 s on 4 vCPUs (AMD EPYC).", "r²SCAN+rVV10 single point, 104 runs (spin-polarised): from 12 s (56 atoms, 4 k-points) to 2.8 min (70 atoms, 2×2×2 k-mesh) on 16 vCPUs (Intel Xeon), summing to 64 min.", "PBEsol single point (14 atoms, 30 k-points, spin-polarised): 14 s on 4 vCPUs (Intel Xeon).", "PBEsol relaxation, 3 runs (14 atoms, spin-polarised): from 7 s (30 k-points, 2 steps) to 20 s (30 k-points, 14 steps) on 16 vCPUs (Intel Xeon), summing to 43 s.", "PBEsol single point with band energies, 2 runs (14 atoms, 120 k-points, spin-polarised): 16 s (bands at 53 k-points) and 38 s (bands at 126 k-points) on 16 vCPUs (Intel Xeon).", "PBEsol DFPT permittivity and Born charges with their ground state (14 atoms, 80 k-points, further k-points of its own for the field's response, spin-polarised): 50 s on 16 vCPUs (Intel Xeon).", "phono3py and FourPhonon, phonon Boltzmann transport with three-phonon scattering and randomly sampled four-phonon processes, after a fit of force constants to given forces (7 atoms, 1,650 three-phonon q-points): 5.5 min on 16 vCPUs (AMD EPYC).", "Together these used 19 vCPU-hours."]}}